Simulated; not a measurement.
{"pair": "K–Ga", "atomic_numbers": [19, 31], "series": ["Short-range repulsion between K and another atom", "Short-range repulsion between Ga and another atom"], "about": "The energy of two neutral atoms as they're pushed together, over that of the separate atoms in the same method. It sets how an ion scatters and slows in plasma etching, sputtering and implantation. Each value is that of the lowest electronic state found with the nuclei at rest. A real collision can be too fast to stay in that state, and can eject electrons, and in a solid the neighbours change the last few eV.", "method": "All-electron calculations in PySCF, spin-unrestricted, with scalar relativity (spin-free X2C), Gaussian nuclei, density fitting and no spin–orbit coupling. The basis is Dyall's uncontracted all-electron triple-zeta one, to which we added even-tempered diffuse functions, and d and f functions in its gaps. It has no counterpoise correction. Of the functionals, r²SCAN is the main one, and only ωB97M-V has a term for dispersion.", "search": "At each distance r²SCAN searched the spins and the numbers of filled σ, π, δ and φ orbitals, in the like double-zeta basis, with real orbitals and the symmetry C2v. It moved one electron at a time, tried the neighbouring distances' configurations and orbitals, and tried opposite spins on the two atoms. The other methods ranked up to twelve of its configurations within 2 eV of its lowest, in that basis. Its own lowest few and each of theirs were then run in the triple-zeta basis, where each method gives its lowest. They all start from r²SCAN's orbitals, so they can miss a state that it puts higher or lacks, as where Hartree–Fock would part the two spins further, or slide into another of the same symmetry. No solution's stability was tested, so one may be a saddle point, and too high. For each free atom, up to eight within 2 eV were run in every method. A d-block atom was also run from every high-spin filling of its s and d orbitals, and of their hybrids. Under about 100 eV, Hartree–Fock then made a like search of its own for the pair, and gives the lower of its two results. MP2 and CCSD(T) weren't run on that search's states.", "correlated_methods": "CCSD(T) is unrestricted MP2 in the triple-zeta basis, plus the difference between CCSD(T) and MP2 in the double-zeta one, without its highest empty orbitals. For the pair it's the lowest over the configurations that are lowest in r²SCAN, ωB97M-V or MP2. A run with an amplitude over 0.6 has broken down, and isn't counted, for the pair or for an atom. CCSD(T) also needs the same Hartree–Fock determinant in both bases. So under 100 eV it isn't given where a jump in the difference between their MP2 correlation energies suggests otherwise, as at about 0.2% of points. MP2 and CCSD(T) correlate the outer 30 of the 50 electrons, and are given only at distances where a gap still lies between those and the rest. In MP2 tests of four heavy pairs that freeze shallow shells, that raised the repulsion by up to 4% at 20 to 110 eV, and by up to 16% at a few eV.", "formulas": "ZBL, Kr–C and Molière aren't calculations of this pair. They're the general screened Coulomb formulas that simulators of sputtering and implantation use, with the last two on Firsov's screening length, as in SDTrimSP's manual (Mutzke et al., report IPP 2019-02).", "numerical_checks": "A sample of 89 pairs was searched again, about twice as widely. Atoms with open d shells are the hardest to search, and there is one such atom in 39 of those pairs, and two in 14. Of the sample's 1845 distances, the second search was over 0.05 eV lower at 5 (at worst by 0.08 eV, for Mg–La at 2.2 Å, or 4% of its energy of 2.11 eV), and the first at 4 (at worst by 0.12 eV, for Br–Zr at 2 Å, or 7.1% of its energy of -1.67 eV). At 24 test geometries of 12 pairs, a much finer grid, exact integrals on the same density, and dropping fewer nearly dependent functions each moved r²SCAN's repulsion by at most 0.004 eV, and at most 0.7%.", "lab_check": "This sort of pair hasn't been checked against measurements, which we have only for pairs of noble gases. Pairs of noble gases missed our check against 26 curves of 14 pairs, which were fitted to the scattering of fast beams between 1954 and 1974, and mostly come from one review (Leonas, Sov. Phys. Usp. 15, 266 (1973)). At the middles of those curves, from 0.4 to 78 eV, r²SCAN's closest approach is off by a mean 5.4% (the mark was 5%, the signed mean is +3.7% and the worst 13%), CCSD(T)'s by 5.4% and the ZBL formula's by 9.7%. In its changes between pairs, of a mean 0.61 Å, r²SCAN is off by 21% (the mark was a third), with the right sign in 219 of the 222 over 0.1 Å.", "free_atoms_in_r²SCAN": {"K": {"spin": 1, "highest_filled_level_eV": -2.59}, "Ga": {"spin": 1, "highest_filled_level_eV": -3.18}}, "energies_eV": [{"distance_Å": 0.2, "r²SCAN": 10943.8, "LDA": 10922.9, "PBE0": 10940.1, "ωB97M-V": 10945.6, "Hartree–Fock": 10954.7, "MP2": 10953.8, "CCSD(T)": 10953.4, "ZBL": 10696.9, "Kr–C": 10729.3, "Molière": 10403.9}, {"distance_Å": 0.25, "r²SCAN": 6694.7, "LDA": 6678.4, "PBE0": 6691.9, "ωB97M-V": 6696.3, "Hartree–Fock": 6702.6, "MP2": 6701.8, "CCSD(T)": 6701.2, "ZBL": 6616.0, "Kr–C": 6711.6, "Molière": 6637.8}, {"distance_Å": 0.3, "r²SCAN": 4316.1, "LDA": 4303.0, "PBE0": 4314.1, "ωB97M-V": 4317.5, "Hartree–Fock": 4321.6, "MP2": 4321.0, "CCSD(T)": 4320.1, "ZBL": 4329.7, "Kr–C": 4442.0, "Molière": 4521.5}, {"distance_Å": 0.35, "r²SCAN": 2932.5, "LDA": 2921.3, "PBE0": 2930.8, "ωB97M-V": 2933.7, "Hartree–Fock": 2937.2, "MP2": 2936.5, "CCSD(T)": 2935.7, "ZBL": 2954.6, "Kr–C": 3059.5, "Molière": 3224.4}, {"distance_Å": 0.4, "r²SCAN": 2088.4, "LDA": 2078.8, "PBE0": 2087.0, "ωB97M-V": 2089.6, "Hartree–Fock": 2092.9, "MP2": 2092.3, "CCSD(T)": 2091.5, "ZBL": 2083.3, "Kr–C": 2171.9, "Molière": 2376.1}, {"distance_Å": 0.45, "r²SCAN": 1536.3, "LDA": 1528.0, "PBE0": 1535.5, "ωB97M-V": 1537.7, "Hartree–Fock": 1542.3, "MP2": 1540.6, "CCSD(T)": 1540.1, "ZBL": 1508.2, "Kr–C": 1579.3, "Molière": 1793.6}, {"distance_Å": 0.5, "r²SCAN": 1123.2, "LDA": 1116.5, "PBE0": 1122.9, "ωB97M-V": 1124.9, "Hartree–Fock": 1128.7, "MP2": 1126.6, "CCSD(T)": 1126.5, "ZBL": 1115.8, "Kr–C": 1171.4, "Molière": 1378.2}, {"distance_Å": 0.6, "r²SCAN": 600.4, "LDA": 596.0, "PBE0": 600.4, "ωB97M-V": 601.7, "Hartree–Fock": 603.3, "MP2": 602.0, "CCSD(T)": 601.9, "ZBL": 642.9, "Kr–C": 676.2, "Molière": 845.3}, {"distance_Å": 0.7, "r²SCAN": 347.7, "LDA": 344.4, "PBE0": 348.0, "ωB97M-V": 349.1, "Hartree–Fock": 350.8, "MP2": 349.0, "CCSD(T)": 349.1, "ZBL": 390.2, "Kr–C": 410.6, "Molière": 536.6}, {"distance_Å": 0.8, "r²SCAN": 217.0, "LDA": 214.4, "PBE0": 217.5, "ωB97M-V": 218.3, "Hartree–Fock": 220.6, "MP2": 218.1, "CCSD(T)": 218.5, "ZBL": 246.1, "Kr–C": 259.1, "Molière": 348.7}, {"distance_Å": 0.9, "r²SCAN": 142.2, "LDA": 140.0, "PBE0": 142.8, "ωB97M-V": 143.5, "Hartree–Fock": 146.2, "MP2": 143.3, "CCSD(T)": 143.8, "ZBL": 159.9, "Kr–C": 168.4, "Molière": 230.4}, {"distance_Å": 1.0, "r²SCAN": 95.17, "LDA": 93.25, "PBE0": 95.81, "ωB97M-V": 96.39, "Hartree–Fock": 99.43, "MP2": 96.18, "CCSD(T)": 96.79, "ZBL": 106.4, "Kr–C": 112.1, "Molière": 154.2}, {"distance_Å": 1.1, "r²SCAN": 64.01, "LDA": 62.35, "PBE0": 64.66, "ωB97M-V": 65.15, "Hartree–Fock": 68.19, "MP2": 64.94, "CCSD(T)": 65.58, "ZBL": 72.3, "Kr–C": 75.9, "Molière": 104.3}, {"distance_Å": 1.2, "r²SCAN": 43.17, "LDA": 41.76, "PBE0": 43.8, "ωB97M-V": 44.2, "Hartree–Fock": 47.0, "MP2": 44.06, "CCSD(T)": 44.63, "ZBL": 49.99, "Kr–C": 52.13, "Molière": 71.12}, {"distance_Å": 1.3, "r²SCAN": 29.32, "LDA": 28.13, "PBE0": 29.9, "ωB97M-V": 30.22, "Hartree–Fock": 32.67, "MP2": 30.18, "CCSD(T)": 30.62, "ZBL": 35.12, "Kr–C": 36.21, "Molière": 48.84}, {"distance_Å": 1.4, "r²SCAN": 20.12, "LDA": 19.14, "PBE0": 20.66, "ωB97M-V": 20.92, "Hartree–Fock": 23.01, "MP2": 20.95, "CCSD(T)": 21.27, "ZBL": 25.04, "Kr–C": 25.38, "Molière": 33.74}, {"distance_Å": 1.5, "r²SCAN": 13.99, "LDA": 13.16, "PBE0": 14.47, "ωB97M-V": 14.68, "Hartree–Fock": 16.48, "MP2": 14.78, "CCSD(T)": 15.0, "ZBL": 18.09, "Kr–C": 17.92, "Molière": 23.43}, {"distance_Å": 1.6, "r²SCAN": 9.825, "LDA": 9.14, "PBE0": 10.27, "ωB97M-V": 10.45, "Hartree–Fock": 12.0, "MP2": 10.57, "CCSD(T)": 10.73, "ZBL": 13.23, "Kr–C": 12.72, "Molière": 16.34}, {"distance_Å": 1.8, "r²SCAN": 4.908, "LDA": 4.423, "PBE0": 5.276, "ωB97M-V": 5.412, "Hartree–Fock": 6.622, "MP2": 5.542, "CCSD(T)": 5.638, "ZBL": 7.317, "Kr–C": 6.509, "Molière": 8.039}, {"distance_Å": 2.0, "r²SCAN": 2.359, "LDA": 2.011, "PBE0": 2.661, "ωB97M-V": 2.764, "Hartree–Fock": 3.737, "MP2": 2.868, "CCSD(T)": 2.943, "ZBL": 4.206, "Kr–C": 3.379, "Molière": 4.004}, {"distance_Å": 2.2, "r²SCAN": 0.974, "LDA": 0.735, "PBE0": 1.227, "ωB97M-V": 1.302, "Hartree–Fock": 2.088, "MP2": 1.378, "CCSD(T)": 1.442, "ZBL": 2.496, "Kr–C": 1.774, "Molière": 2.015}, {"distance_Å": 2.4, "r²SCAN": 0.233, "LDA": 0.084, "PBE0": 0.454, "ωB97M-V": 0.508, "Hartree–Fock": 1.14, "MP2": 0.569, "CCSD(T)": 0.618, "ZBL": 1.52, "Kr–C": 0.939, "Molière": 1.022}, {"distance_Å": 2.6, "r²SCAN": -0.13, "LDA": -0.314, "PBE0": 0.067, "ωB97M-V": 0.116, "Hartree–Fock": 0.622, "MP2": 0.172, "CCSD(T)": 0.205, "ZBL": 0.945, "Kr–C": 0.501, "Molière": 0.522}, {"distance_Å": 2.8, "r²SCAN": -0.432, "LDA": -0.618, "PBE0": -0.312, "ωB97M-V": -0.211, "Hartree–Fock": 0.306, "MP2": -0.185, "CCSD(T)": -0.17, "ZBL": 0.597, "Kr–C": 0.269, "Molière": 0.268}], "closest_approach": {"about": "The turning point of a head-on collision with that energy in the centre-of-mass frame, by interpolating each method's energies.", "values": [{"energy_eV": 1, "distance_Å": {"r²SCAN": 2.195, "LDA": 2.146, "PBE0": 2.247, "ωB97M-V": 2.262, "Hartree–Fock": 2.444, "MP2": 2.277, "CCSD(T)": 2.291, "ZBL": 2.576, "Kr–C": 2.38, "Molière": 2.407}, "formulas'_errors_in_%_of_r²SCAN's_distance": {"ZBL": 17.4, "Kr–C": 8.4, "Molière": 9.6}, "of_the_methods_but_Hartree–Fock": {"spread_in_%_of_r²SCAN's_distance": 6.6, "against_ZBL": "all stop the atoms closer together"}}, {"energy_eV": 3, "distance_Å": {"r²SCAN": 1.937, "LDA": 1.902, "PBE0": 1.966, "ωB97M-V": 1.976, "Hartree–Fock": 2.076, "MP2": 1.987, "CCSD(T)": 1.994, "ZBL": 2.128, "Kr–C": 2.037, "Molière": 2.084}, "formulas'_errors_in_%_of_r²SCAN's_distance": {"ZBL": 9.9, "Kr–C": 5.2, "Molière": 7.6}, "of_the_methods_but_Hartree–Fock": {"spread_in_%_of_r²SCAN's_distance": 4.8, "against_ZBL": "all stop the atoms closer together"}}, {"energy_eV": 10, "distance_Å": {"r²SCAN": 1.595, "LDA": 1.575, "PBE0": 1.608, "ωB97M-V": 1.613, "Hartree–Fock": 1.66, "MP2": 1.617, "CCSD(T)": 1.621, "ZBL": 1.693, "Kr–C": 1.671, "Molière": 1.738}, "formulas'_errors_in_%_of_r²SCAN's_distance": {"ZBL": 6.1, "Kr–C": 4.8, "Molière": 9.0}, "of_the_methods_but_Hartree–Fock": {"spread_in_%_of_r²SCAN's_distance": 2.9, "against_ZBL": "all stop the atoms closer together"}}, {"energy_eV": 30, "distance_Å": {"r²SCAN": 1.294, "LDA": 1.284, "PBE0": 1.299, "ωB97M-V": 1.302, "Hartree–Fock": 1.324, "MP2": 1.302, "CCSD(T)": 1.306, "ZBL": 1.346, "Kr–C": 1.353, "Molière": 1.432}, "formulas'_errors_in_%_of_r²SCAN's_distance": {"ZBL": 4.0, "Kr–C": 4.5, "Molière": 10.7}, "of_the_methods_but_Hartree–Fock": {"spread_in_%_of_r²SCAN's_distance": 1.7, "against_ZBL": "all stop the atoms closer together"}}, {"energy_eV": 100, "distance_Å": {"r²SCAN": 0.988, "LDA": 0.983, "PBE0": 0.989, "ωB97M-V": 0.991, "Hartree–Fock": 0.998, "MP2": 0.99, "CCSD(T)": 0.992, "ZBL": 1.016, "Kr–C": 1.029, "Molière": 1.111}, "formulas'_errors_in_%_of_r²SCAN's_distance": {"ZBL": 2.9, "Kr–C": 4.2, "Molière": 12.5}, "of_the_methods_but_Hartree–Fock": {"spread_in_%_of_r²SCAN's_distance": 0.9, "against_ZBL": "all stop the atoms closer together"}}, {"energy_eV": 300, "distance_Å": {"r²SCAN": 0.73, "LDA": 0.728, "PBE0": 0.73, "ωB97M-V": 0.731, "Hartree–Fock": 0.732, "MP2": 0.731, "CCSD(T)": 0.731, "ZBL": 0.756, "Kr–C": 0.767, "Molière": 0.836}, "formulas'_errors_in_%_of_r²SCAN's_distance": {"ZBL": 3.6, "Kr–C": 5.1, "Molière": 14.5}, "of_the_methods_but_Hartree–Fock": {"spread_in_%_of_r²SCAN's_distance": 0.4, "against_ZBL": "all stop the atoms closer together"}}, {"energy_eV": 1000, "distance_Å": {"r²SCAN": 0.518, "LDA": 0.517, "PBE0": 0.518, "ωB97M-V": 0.518, "Hartree–Fock": 0.519, "MP2": 0.519, "CCSD(T)": 0.519, "ZBL": 0.519, "Kr–C": 0.528, "Molière": 0.565}, "formulas'_errors_in_%_of_r²SCAN's_distance": {"ZBL": 0.2, "Kr–C": 1.8, "Molière": 9.0}, "of_the_methods_but_Hartree–Fock": {"spread_in_%_of_r²SCAN's_distance": 0.3, "against_ZBL": "all stop the atoms closer together"}}, {"energy_eV": 3000, "distance_Å": {"r²SCAN": 0.3469, "LDA": 0.3463, "PBE0": 0.3468, "ωB97M-V": 0.3469, "Hartree–Fock": 0.3471, "MP2": 0.347, "CCSD(T)": 0.347, "ZBL": 0.3479, "Kr–C": 0.3528, "Molière": 0.3614}, "formulas'_errors_in_%_of_r²SCAN's_distance": {"ZBL": 0.3, "Kr–C": 1.7, "Molière": 4.2}, "of_the_methods_but_Hartree–Fock": {"spread_in_%_of_r²SCAN's_distance": 0.2, "against_ZBL": "all stop the atoms closer together"}}]}, "momentum_transfer_cross_section": {"about": "The classical scattering integral of 1 − cos θ over the impact area, at that energy in the centre-of-mass frame, by our own quadrature. A calculated curve counts only where it's positive, so the pair's attraction is left out. The nuclear stopping is the energy that the moving atom loses to one at rest, integrated over the impact area, and so is that area times half its loss in a head-on collision. It's for the elements' mean masses, and leaves out electronic stopping.", "values": [{"energy_eV": 100, "area_Å²": {"r²SCAN": 3.65, "LDA": 3.61, "PBE0": 3.67, "ωB97M-V": 3.68, "Hartree–Fock": 3.75, "MP2": 3.67, "CCSD(T)": 3.69, "ZBL": 3.86, "Kr–C": 3.96, "Molière": 4.55}, "formulas'_errors_in_%_of_r²SCAN's_area": {"ZBL": 5.7, "Kr–C": 8.3, "Molière": 24.7}, "nuclear_stopping": {"K on Ga": {"energy_in_the_laboratory_eV": 156, "eV_Å²": {"r²SCAN": 262.0, "ZBL": 277.0}}, "Ga on K": {"energy_in_the_laboratory_eV": 278, "eV_Å²": {"r²SCAN": 468.0, "ZBL": 495.0}}}}, {"energy_eV": 300, "area_Å²": {"r²SCAN": 2.08, "LDA": 2.06, "PBE0": 2.08, "ωB97M-V": 2.08, "Hartree–Fock": 2.1, "MP2": 2.08, "CCSD(T)": 2.08, "ZBL": 2.21, "Kr–C": 2.28, "Molière": 2.7}, "formulas'_errors_in_%_of_r²SCAN's_area": {"ZBL": 6.5, "Kr–C": 9.7, "Molière": 29.8}, "nuclear_stopping": {"K on Ga": {"energy_in_the_laboratory_eV": 468, "eV_Å²": {"r²SCAN": 448.0, "ZBL": 477.0}}, "Ga on K": {"energy_in_the_laboratory_eV": 835, "eV_Å²": {"r²SCAN": 798.0, "ZBL": 850.0}}}}, {"energy_eV": 1000, "area_Å²": {"r²SCAN": 1.05, "LDA": 1.04, "PBE0": 1.05, "ωB97M-V": 1.05, "Hartree–Fock": 1.05, "MP2": 1.05, "CCSD(T)": 1.05, "ZBL": 1.09, "Kr–C": 1.13, "Molière": 1.32}, "formulas'_errors_in_%_of_r²SCAN's_area": {"ZBL": 4.0, "Kr–C": 7.5, "Molière": 26.0}, "nuclear_stopping": {"K on Ga": {"energy_in_the_laboratory_eV": 1561, "eV_Å²": {"r²SCAN": 754.0, "ZBL": 784.0}}, "Ga on K": {"energy_in_the_laboratory_eV": 2783, "eV_Å²": {"r²SCAN": 1340.0, "ZBL": 1400.0}}}}, {"energy_eV": 3000, "area_Å²": {"r²SCAN": 0.517, "LDA": 0.515, "PBE0": 0.517, "ωB97M-V": 0.517, "Hartree–Fock": 0.518, "MP2": 0.518, "CCSD(T)": 0.518, "ZBL": 0.516, "Kr–C": 0.533, "Molière": 0.587}, "formulas'_errors_in_%_of_r²SCAN's_area": {"ZBL": -0.1, "Kr–C": 3.1, "Molière": 13.5}, "nuclear_stopping": {"K on Ga": {"energy_in_the_laboratory_eV": 4682, "eV_Å²": {"r²SCAN": 1110.0, "ZBL": 1110.0}}, "Ga on K": {"energy_in_the_laboratory_eV": 8350, "eV_Å²": {"r²SCAN": 1990.0, "ZBL": 1990.0}}}}]}, "electronic_states": {"about": "In r²SCAN. The screening is the energy as a share of the bare nuclei's repulsion. The spin is the excess of electrons with one spin over those with the other, or 2S. Where S² is well over S(S + 1), the determinant mixes several spin states, and its spin needn't be the true ground state's. Other methods' spins are given where their lowest configuration's differs. A dipole is positive if the second atom's end is. The next configuration's energy is over the lowest's, and is given only where one that was run lies within 1 eV. It has to differ in its numbers of σ, π, δ or φ electrons, or of doubly filled orbitals.", "values": [{"distance_Å": 0.2, "screening": 0.258, "electrons": "21 σ, 23 π, 6 δ", "spin": 4, "S²": 6.01, "highest_filled_level_eV": -2.1, "dipole_D": 0.33, "next_configuration_eV": 0.26, "starts_tried": 23}, {"distance_Å": 0.25, "screening": 0.197, "electrons": "21 σ, 24 π, 5 δ", "spin": 2, "S²": 2.0, "highest_filled_level_eV": -3.94, "dipole_D": 0.08, "next_configuration_eV": 0.96, "starts_tried": 16}, {"distance_Å": 0.3, "screening": 0.153, "electrons": "21 σ, 24 π, 5 δ", "spin": 2, "S²": 2.0, "highest_filled_level_eV": -3.81, "dipole_D": -1.54, "spin_in_other_methods": {"LDA": 0, "ωB97M-V": 0, "MP2": 0, "CCSD(T)": 0}, "next_configuration_eV": 0.27, "starts_tried": 16}, {"distance_Å": 0.35, "screening": 0.121, "electrons": "22 σ, 24 π, 4 δ", "spin": 0, "S²": 0.0, "highest_filled_level_eV": -5.29, "dipole_D": -3.07, "starts_tried": 14}, {"distance_Å": 0.4, "screening": 0.0985, "electrons": "22 σ, 24 π, 4 δ", "spin": 0, "S²": 0.0, "highest_filled_level_eV": -5.02, "dipole_D": -4.96, "starts_tried": 14}, {"distance_Å": 0.45, "screening": 0.0815, "electrons": "22 σ, 24 π, 4 δ", "spin": 0, "S²": 0.0, "highest_filled_level_eV": -4.04, "dipole_D": -6.4, "next_configuration_eV": 0.06, "starts_tried": 18}, {"distance_Å": 0.5, "screening": 0.0662, "electrons": "23 σ, 23 π, 4 δ", "spin": 2, "S²": 2.01, "highest_filled_level_eV": -3.53, "dipole_D": -2.86, "next_configuration_eV": 0.08, "starts_tried": 22}, {"distance_Å": 0.6, "screening": 0.0425, "electrons": "24 σ, 22 π, 4 δ", "spin": 2, "S²": 2.01, "highest_filled_level_eV": -3.6, "dipole_D": -3.39, "starts_tried": 18}, {"distance_Å": 0.7, "screening": 0.0287, "electrons": "24 σ, 22 π, 4 δ", "spin": 2, "S²": 2.01, "highest_filled_level_eV": -3.39, "dipole_D": -4.14, "starts_tried": 16}, {"distance_Å": 0.8, "screening": 0.0205, "electrons": "24 σ, 22 π, 4 δ", "spin": 2, "S²": 2.01, "highest_filled_level_eV": -3.37, "dipole_D": -4.67, "starts_tried": 15}, {"distance_Å": 0.9, "screening": 0.0151, "electrons": "24 σ, 22 π, 4 δ", "spin": 2, "S²": 2.01, "highest_filled_level_eV": -3.37, "dipole_D": -5.21, "starts_tried": 15}, {"distance_Å": 1.0, "screening": 0.0112, "electrons": "24 σ, 22 π, 4 δ", "spin": 2, "S²": 2.01, "highest_filled_level_eV": -3.36, "dipole_D": -5.71, "starts_tried": 15}, {"distance_Å": 1.1, "screening": 0.0083, "electrons": "24 σ, 22 π, 4 δ", "spin": 2, "S²": 2.01, "highest_filled_level_eV": -3.33, "dipole_D": -6.13, "starts_tried": 15}, {"distance_Å": 1.2, "screening": 0.00611, "electrons": "24 σ, 22 π, 4 δ", "spin": 2, "S²": 2.01, "highest_filled_level_eV": -3.3, "dipole_D": -6.44, "starts_tried": 16}, {"distance_Å": 1.3, "screening": 0.00449, "electrons": "24 σ, 22 π, 4 δ", "spin": 2, "S²": 2.01, "highest_filled_level_eV": -3.26, "dipole_D": -6.66, "starts_tried": 16}, {"distance_Å": 1.4, "screening": 0.00332, "electrons": "24 σ, 22 π, 4 δ", "spin": 2, "S²": 2.01, "highest_filled_level_eV": -3.21, "dipole_D": -6.8, "starts_tried": 16}, {"distance_Å": 1.5, "screening": 0.00247, "electrons": "24 σ, 22 π, 4 δ", "spin": 2, "S²": 2.01, "highest_filled_level_eV": -3.15, "dipole_D": -6.87, "starts_tried": 15}, {"distance_Å": 1.6, "screening": 0.00185, "electrons": "24 σ, 22 π, 4 δ", "spin": 2, "S²": 2.02, "highest_filled_level_eV": -3.09, "dipole_D": -6.9, "starts_tried": 11}, {"distance_Å": 1.8, "screening": 0.00104, "electrons": "24 σ, 22 π, 4 δ", "spin": 2, "S²": 2.02, "highest_filled_level_eV": -2.96, "dipole_D": -6.88, "starts_tried": 11}, {"distance_Å": 2.0, "screening": 0.000556, "electrons": "24 σ, 22 π, 4 δ", "spin": 2, "S²": 2.01, "highest_filled_level_eV": -2.84, "dipole_D": -6.9, "starts_tried": 11}, {"distance_Å": 2.2, "screening": 0.000253, "electrons": "24 σ, 22 π, 4 δ", "spin": 2, "S²": 2.01, "highest_filled_level_eV": -2.74, "dipole_D": -7.06, "next_configuration_eV": 0.72, "starts_tried": 11}, {"distance_Å": 2.4, "screening": 6.6e-05, "electrons": "24 σ, 22 π, 4 δ", "spin": 2, "S²": 2.01, "highest_filled_level_eV": -2.64, "dipole_D": -7.39, "next_configuration_eV": 0.38, "starts_tried": 11}, {"distance_Å": 2.6, "screening": -3.97e-05, "electrons": "24 σ, 22 π, 4 δ", "spin": 2, "S²": 2.01, "highest_filled_level_eV": -2.54, "dipole_D": -7.87, "next_configuration_eV": 0.08, "starts_tried": 13}, {"distance_Å": 2.8, "screening": -0.000142, "electrons": "25 σ, 21 π, 4 δ", "spin": 2, "S²": 2.01, "highest_filled_level_eV": -2.76, "dipole_D": -5.6, "next_configuration_eV": 0.16, "starts_tried": 15}]}, "convergence_with_the_basis": [{"distance_Å": 0.35, "r²SCAN_eV": {"double_zeta": 2967.2, "triple_zeta": 2932.5, "quadruple_zeta": 2929.5}, "triple_over_quadruple_in_%": 0.1}, {"distance_Å": 0.7, "r²SCAN_eV": {"double_zeta": 352.7, "triple_zeta": 347.7, "quadruple_zeta": 347.4}, "triple_over_quadruple_in_%": 0.1}, {"distance_Å": 1.3, "r²SCAN_eV": {"double_zeta": 29.81, "triple_zeta": 29.32, "quadruple_zeta": 29.18}, "triple_over_quadruple_in_%": 0.5}, {"distance_Å": 2.0, "r²SCAN_eV": {"double_zeta": 2.411, "triple_zeta": 2.359, "quadruple_zeta": 2.341}, "triple_over_quadruple_in_%": 0.8}], "against_VASP": {"about": "How close VASP's PAW files can come. These are other runs than those above: r²SCAN without spin and with Fermi smearing of 0.3 eV, for the pair and its atoms, so that both codes treat spin and occupations alike. The values are free energies. VASP had its PBE-made files, a cubic box of 11 Å and the stated cutoff. Its error is against PySCF with all electrons, and includes those of its frozen cores, its overlapping spheres, its cutoff and its box, and that of PySCF's basis. The box's reached 3.5% in tests with Cs, at 3 eV. VASP's error is given as a percentage only where the all-electron repulsion is over 3 eV. A null is a run that didn't converge or finish, as VASP's may not where its spheres overlap far.", "values": [{"distance_Å": 0.8, "all_electrons_eV": 217.6, "VASP_eV": {"K_pv and Ga at 400 eV": 104.3, "K_sv and Ga_d at 400 eV": 316.5, "K_sv_GW and Ga_sv_GW at 900 eV": 300.1}, "error_in_%": {"K_pv and Ga at 400 eV": -52.1, "K_sv and Ga_d at 400 eV": 45.5, "K_sv_GW and Ga_sv_GW at 900 eV": 37.9}}, {"distance_Å": 0.9, "all_electrons_eV": 142.8, "VASP_eV": {"K_pv and Ga at 400 eV": 71.53, "K_sv and Ga_d at 400 eV": 194.8, "K_sv_GW and Ga_sv_GW at 900 eV": 182.3}, "error_in_%": {"K_pv and Ga at 400 eV": -49.9, "K_sv and Ga_d at 400 eV": 36.4, "K_sv_GW and Ga_sv_GW at 900 eV": 27.7}}, {"distance_Å": 1.0, "all_electrons_eV": 95.73, "VASP_eV": {"K_pv and Ga at 400 eV": 48.71, "K_sv and Ga_d at 400 eV": 120.6, "K_sv_GW and Ga_sv_GW at 900 eV": 112.2}, "error_in_%": {"K_pv and Ga at 400 eV": -49.1, "K_sv and Ga_d at 400 eV": 26.0, "K_sv_GW and Ga_sv_GW at 900 eV": 17.2}}, {"distance_Å": 1.1, "all_electrons_eV": 64.54, "VASP_eV": {"K_pv and Ga at 400 eV": 33.13, "K_sv and Ga_d at 400 eV": 76.58, "K_sv_GW and Ga_sv_GW at 900 eV": 70.31}, "error_in_%": {"K_pv and Ga at 400 eV": -48.7, "K_sv and Ga_d at 400 eV": 18.7, "K_sv_GW and Ga_sv_GW at 900 eV": 8.9}}, {"distance_Å": 1.2, "all_electrons_eV": 43.69, "VASP_eV": {"K_pv and Ga at 400 eV": 22.81, "K_sv and Ga_d at 400 eV": 49.84, "K_sv_GW and Ga_sv_GW at 900 eV": 45.3}, "error_in_%": {"K_pv and Ga at 400 eV": -47.8, "K_sv and Ga_d at 400 eV": 14.1, "K_sv_GW and Ga_sv_GW at 900 eV": 3.7}}, {"distance_Å": 1.3, "all_electrons_eV": 29.82, "VASP_eV": {"K_pv and Ga at 400 eV": 16.21, "K_sv and Ga_d at 400 eV": 32.99, "K_sv_GW and Ga_sv_GW at 900 eV": 30.15}, "error_in_%": {"K_pv and Ga at 400 eV": -45.6, "K_sv and Ga_d at 400 eV": 10.6, "K_sv_GW and Ga_sv_GW at 900 eV": 1.1}}, {"distance_Å": 1.4, "all_electrons_eV": 20.61, "VASP_eV": {"K_pv and Ga at 400 eV": 12.06, "K_sv and Ga_d at 400 eV": 22.22, "K_sv_GW and Ga_sv_GW at 900 eV": 20.65}, "error_in_%": {"K_pv and Ga at 400 eV": -41.5, "K_sv and Ga_d at 400 eV": 7.8, "K_sv_GW and Ga_sv_GW at 900 eV": 0.2}}, {"distance_Å": 1.5, "all_electrons_eV": 14.47, "VASP_eV": {"K_pv and Ga at 400 eV": 9.396, "K_sv and Ga_d at 400 eV": 15.32, "K_sv_GW and Ga_sv_GW at 900 eV": 14.47}, "error_in_%": {"K_pv and Ga at 400 eV": -35.1, "K_sv and Ga_d at 400 eV": 5.9, "K_sv_GW and Ga_sv_GW at 900 eV": 0.0}}, {"distance_Å": 1.6, "all_electrons_eV": 10.3, "VASP_eV": {"K_pv and Ga at 400 eV": 7.536, "K_sv and Ga_d at 400 eV": 10.81, "K_sv_GW and Ga_sv_GW at 900 eV": 10.32}, "error_in_%": {"K_pv and Ga at 400 eV": -26.9, "K_sv and Ga_d at 400 eV": 4.9, "K_sv_GW and Ga_sv_GW at 900 eV": 0.1}}, {"distance_Å": 1.8, "all_electrons_eV": 5.378, "VASP_eV": {"K_pv and Ga at 400 eV": 4.854, "K_sv and Ga_d at 400 eV": 5.648, "K_sv_GW and Ga_sv_GW at 900 eV": 5.418}, "error_in_%": {"K_pv and Ga at 400 eV": -9.7, "K_sv and Ga_d at 400 eV": 5.0, "K_sv_GW and Ga_sv_GW at 900 eV": 0.7}}, {"distance_Å": 2.0, "all_electrons_eV": 2.806, "VASP_eV": {"K_pv and Ga at 400 eV": 2.869, "K_sv and Ga_d at 400 eV": 2.963, "K_sv_GW and Ga_sv_GW at 900 eV": 2.859}}]}, "run_times": ["a free atom's levels in PySCF, in r²SCAN and then Hartree–Fock, to choose its frozen core, 2 runs (1 atoms): 3 s each on 16 vCPUs (AMD EPYC).", "all-electron runs of a free atom in PySCF: a search of its configurations in r²SCAN, and then LDA, PBE0, ωB97M-V, Hartree–Fock, MP2 and CCSD(T), 2 runs (1 atoms): 12 to 21 s each on 16 vCPUs (AMD EPYC).", "all-electron runs of the pair at each distance in PySCF: a search of its configurations in r²SCAN, and then LDA, PBE0, ωB97M-V, Hartree–Fock, MP2 and CCSD(T) (2 atoms): 2,306 s on 32 vCPUs (AMD EPYC).", "a search of the pair's configurations, in all-electron Hartree–Fock in PySCF (2 atoms): 532 s on 16 vCPUs (AMD EPYC).", "all-electron r²SCAN single points without spin in PySCF, of the pair and its atoms (2 atoms): 74 s on 16 vCPUs (Intel Xeon)."]}